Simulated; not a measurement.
{"material": "amorphous In₆₂Ga₃₈ oxide", "nominal_atomic_percent": {"Ga": 15.2, "In": 24.8, "O": 60.0}, "how_its_cells_were_made": "The learned potential PET-MAD-S 1.6 cooled 6 melts of about 100 atoms (starting temperature 3100 to 3600 K) at 68 to 79 K/ps, with its pressure corrected to DFT's, to 45% of their starting temperature, and then to 300 K in a few ps. VASP, in r²SCAN+rVV10 without spin, then relaxed each glass's atoms and volume at 0 K. Springs kept the hot anions from pairing. So fast a quench leaves more disorder than a real glass has, and the composition may really crystallise or unmix.", "cell": "Number 2 of 6. One cell's values scatter about the glass's.", "atoms_in_the_cell": {"Ga": 15, "In": 25, "O": 60}, "structure": {"method": "A learned potential's quench, last relaxed in r²SCAN+rVV10 by our DFT code.", "cubic_cell_side_angstrom": 10.768, "positions_angstrom": {"Ga": [[6.3, 0.05, 6.03], [1.46, 6.03, 10.14], [9.39, 1.43, 4.3], [10.63, 6.65, 5.3], [5.08, 7.22, 2.82], [5.94, 7.9, 5.56], [6.99, 8.67, 8.39], [7.39, 2.68, 6.52], [1.57, 1.92, 3.32], [4.52, 3.91, 2.82], [3.69, 1.49, 0.77], [6.75, 6.89, 10.76], [10.39, 4.29, 3.22], [7.81, 4.05, 10.06], [5.8, 2.08, 9.04]], "In": [[10.68, 3.32, 6.51], [1.23, 0.49, 6.63], [9.13, 0.28, 1.36], [2.07, 6.4, 2.56], [0.75, 8.4, 8.43], [0.74, 9.52, 3.18], [6.53, 1.41, 3.2], [5.75, 5.47, 7.5], [3.95, 10.35, 8.42], [8.04, 8.31, 3.19], [8.99, 0.86, 8.88], [3.86, 7.85, 10.15], [4.54, 4.81, 10.6], [0.46, 3.2, 0.16], [7.6, 4.91, 4.22], [9.01, 6.25, 7.79], [3.78, 10.3, 3.24], [2.42, 5.84, 6.8], [3.18, 8.65, 5.72], [9.55, 6.28, 0.74], [3.72, 2.33, 5.58], [9.06, 9.37, 6.03], [6.22, 10.09, 0.48], [1.04, 10.73, 10.59], [2.67, 2.85, 8.53]], "O": [[6.94, 7.34, 7.04], [7.93, 7.48, 9.44], [6.59, 6.84, 3.9], [5.24, 6.43, 9.4], [10.1, 7.88, 6.96], [10.69, 9.6, 1.21], [9.95, 8.36, 4.15], [8.9, 5.97, 5.54], [3.3, 1.21, 7.31], [3.1, 6.25, 0.46], [3.3, 2.87, 3.65], [0.71, 5.8, 1.14], [8.04, 7.5, 1.29], [4.79, 3.62, 8.91], [0.79, 2.15, 7.94], [1.79, 4.29, 9.75], [4.67, 8.54, 4.08], [8.94, 5.19, 2.62], [4.21, 3.25, 1.11], [5.02, 0.77, 4.66], [8.92, 2.47, 7.46], [8.47, 1.79, 2.64], [7.59, 1.32, 5.16], [5.05, 0.51, 1.8], [2.73, 9.56, 10.06], [10.76, 10.32, 8.71], [5.05, 9.52, 6.66], [6.65, 5.06, 0.4], [2.23, 1.73, 10.38], [1.46, 2.16, 5.23], [3.3, 4.02, 6.79], [7.39, 10.1, 2.33], [2.22, 9.51, 7.37], [5.5, 9.15, 9.42], [0.0, 0.73, 3.21], [0.75, 3.22, 2.25], [2.37, 6.95, 8.67], [6.03, 1.59, 7.27], [9.52, 4.4, 10.54], [7.61, 4.83, 8.38], [8.04, 10.45, 10.38], [10.6, 6.86, 9.6], [10.08, 0.34, 5.76], [7.73, 10.17, 7.54], [0.3, 5.31, 6.92], [7.21, 9.28, 5.03], [2.43, 8.44, 2.55], [4.44, 6.76, 6.26], [5.4, 7.91, 1.09], [4.79, 0.88, 9.99], [10.19, 1.43, 10.66], [9.62, 3.27, 4.66], [2.45, 0.74, 2.07], [0.72, 5.56, 3.97], [1.66, 7.29, 5.54], [7.39, 2.29, 9.88], [4.05, 5.71, 2.95], [6.5, 4.18, 5.95], [6.22, 3.53, 3.28], [2.21, 10.23, 4.69]]}}, "density": {"method": "The volume that VASP's r²SCAN+rVV10 gave after the learned potential's quench.", "known_error": "It was 4% from the measured density (root mean square) in 45 oxide glasses and dense films.", "g_per_cm3": 6.49}, "thermal_conductivity": {"method": "Calculated by the harmonic theory of Allen and Feldman, in r²SCAN+rVV10 without spin, by our plane-wave PAW DFT code. That relaxed the cell's atoms again at its volume, to 0.003 eV/Å, and found its force constants by perturbation theory, at 500 eV and Γ. They were interpolated to 4×4×4 wavevectors, with the long-ranged forces of the Born charges. A mode's diffusivity sums its couplings to the others by the heat flux, and we gave that sum's delta function a Gaussian's standard deviation of 1 meV, which is four spacings of the lower half of the modes. The modes have Bose–Einstein statistics, and the structure is frozen at every temperature. Anharmonicity, the long free paths of sound waves, any electrons' heat and a film's interfaces are left out.", "known_error": "It usually reads low, and it failed its check on films. For about 55 bulk oxide glasses at room temperature, it gave a median 0.8 of the measured value, and 0.65 to 1.1 for eight in ten. About a quarter of those were measured as diffusivities, which we multiplied by our own heat capacities. For 19 oxide and nitride films the median was 0.8 too, but that range was 0.5 to 1.6, and it predicted the changes between one laboratory's films no better than assuming none. In–Zn and In–Ga–Zn oxides read 0.45 to 0.75, and no oxide of Hf or Zr could be checked. Other temperatures are nearly unchecked, and the cold values can be much lower still, as Si₃N₄'s was at 100 K.", "at_300_k_w_per_m_k": 0.821, "along_x_y_and_z_at_300_k_w_per_m_k": [0.866, 0.805, 0.793], "by_temperature_w_per_m_k": {"100 K": 0.451, "150 K": 0.599, "200 K": 0.702, "250 K": 0.772, "300 K": 0.821, "400 K": 0.881, "500 K": 0.913, "600 K": 0.932}}, "dielectric_response": {"method": "Perturbation theory in r²SCAN+rVV10 by our DFT code, on a shifted 2×2×2 mesh, with the ions' part from the harmonic modes at Γ. One soft mode can dominate that part in a cell.", "known_error": "These weren't themselves checked against measurements. In 356 oxide cells both constants were a median 2% above those of a method in VASP, whose static constant erred by about 25% against measured oxides. That one was 1.6 to 1.8 times too high for five of nine films with much La or Zr, and only 0.4 to 0.6 of the four highest measured constants, those of Nb₂O₅, SrTa₂O₆, LaLuO₃ and a bismuth borate.", "electronic_dielectric_constant": 4.29, "static_dielectric_constant": 17.1, "mean_born_charges_e": {"Ga": 3.01, "In": 3.28, "O": -2.12}}, "run_times": ["r²SCAN+rVV10 relaxation, perturbation theory with a field and Allen–Feldman sums in our DFT code (100 atoms): 750 s on 16 vCPUs (AMD EPYC)."]}